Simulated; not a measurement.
{"formula": "ScPu2Br6", "space_group": "C2/m", "property": "Bader charges", "method": {"name": "r²SCAN+rVV10, with Bader's analysis of the density", "program": "our DFT code", "known_error": "In our tests on over 100 crystals, our DFT code's and VASP's mean charges of an element differed by 0.01 e in the median, and by about 0.3 e at most, in perchlorates, where our DFT code's match a calculation with all the electrons."}, "notes": ["A Bader charge is not an oxidation state: in a salt it's usually smaller, and in an alloy it also counts how the atoms share the space.", "Our own script averages the atoms' charges, and gives any maximum of the density on a bond between two like atoms of a non-metal or metalloid to those atoms.", "The values leave out spin–orbit coupling.", "The remaining notes are on the crystal's structure and ground state.", "A partly filled 5f shell has several states in r²SCAN, and a calculation can end in one that is up to 0.1 eV per atom above the lowest, with another gap and another ranking of the magnetic orders.", "r²SCAN puts the filled 5f levels of plutonium too high and the empty ones too low, so the real gap may be much wider than r²SCAN's, as it was by 1.5 to 2 eV in our tests of three dioxides.", "The ground state's two gaps alone don't show whether spin–orbit coupling has inverted the bands.", "r²SCAN+rVV10 can choose the wrong magnetic order, or give one to a crystal that really has none."], "caution": "The crystal's structure or ground state is in some doubt; see the notes after the results.", "values": {"mean_charges_e": {"Sc": 1.68, "Pu": 1.31, "Br": -0.72}, "mean_basin_volumes_Å3": {"Sc": 11.8, "Pu": 23.8, "Br": 35.3}}, "structure": {"cell": {"a": 15.419, "b": 3.852, "c": 9.602, "beta": 107.79}, "sites": [["Sc", "2a", 0, 0, 0], ["Pu", "4i", 0.3224, 0, 0.6463], ["Br", "4i", 0.0215, 0, 0.2916], ["Br", "4i", 0.3202, 0, 0.337], ["Br", "4i", 0.3703, 0, 0.9754]], "relaxed_in": "r²SCAN+rVV10", "starting_structure": "a calculated one from the Alexandria database"}, "ground_state": {"method": "r²SCAN+rVV10", "program": "our DFT code", "energy_above_hull_meV_per_atom": 42, "magnetic_order": "ferromagnetic"}, "notes_on_the_results": {"notes": ["The remaining notes are on the crystal's structure and ground state.", "The ground state's moments on plutonium are the spins alone, without the orbital moments that spin–orbit coupling brings. The real moments on plutonium, and their order, may be quite different, or they may vanish."]}, "run_times": {"this_property": ["Our DFT code, r²SCAN+rVV10 single point with Bader charges (9 atoms, 150 k-points, spin-polarised): 74 s on 16 vCPUs (Intel Xeon)."]}}